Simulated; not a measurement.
{"formula": "Ir", "space_group": "Fm-3m", "property": "dilute substitutional solute", "of": {"solute": "Ni"}, "method": {"name": "r²SCAN supercell, relaxed in a fixed cell and corrected for its strain", "program": "dft", "known_error": "In pure non-magnetic metals, plain r²SCAN missed 22 measured heats of solution by 0.13 eV on average and up to 0.5, 32 changes of volume by 0.6 Å³ and up to 3.8, with transition metals' the worst, and 18 bindings with a vacancy by 0.07 eV and up to 0.2, and all three heats at saturation were 0.3 to 0.7 eV too high."}, "notes": ["One atom of Ni took the place of one of Ir in a supercell of 48 atoms that repeats every 9.4 Å, and the atoms were relaxed in the fixed cell.", "No site between the atoms was calculated. Each relaxation kept its starting symmetry, so a lower form with less would have been missed. Zero-point motion and the entropy of vibrations are left out.", "The values leave out spin–orbit coupling."], "caution": "The crystal's structure or ground state is in some doubt; see the notes after the results.", "values": {"replaces": "Ir", "heat_of_solution_from_its_element_eV": 0.18, "heat_of_solution_at_saturation_eV": 0.23, "change_of_volume_Å3_per_solute_atom": -2.7, "solute_moment_μB": 0.6}, "structure": {"cell": {"a": 3.844}, "sites": [["Ir", "4a", 0, 0, 0]], "relaxed_in": "r²SCAN", "starting_structure": "a measured one from the Crystallography Open Database"}, "ground_state": {"method": "r²SCAN", "program": "dft", "energy_above_hull_meV_per_atom": 0, "magnetic_order": "none"}, "notes_on_the_results": {"notes": ["Its heat of solution is 0.18 eV, counted from ferromagnetic fcc Ni (space group Fm-3m). At saturation the heat is 0.23 eV, with a chemical potential, counted from the element at 0 K, of −0.04 eV for Ni, in equilibrium with solid NiIr from Alexandria. That heat depends on how stable solid NiIr really is, for which only a predicted structure was used. The higher that is, the less dissolves.", "Relaxing moves the nearest atoms: 12 Ir by 0.01 Å inwards on average. By the cell's stress and the host's bulk modulus, each atom of Ni would shrink the crystal by 2.7 Å³, or 19% of a mean atom's volume. The Ni has a moment of 0.64 μB. A real solute's may fluctuate or be screened, which this calculation can't show, and its size and heat depend on it. The cell has a net moment of 1.25 μB, along the solute's.", "The remaining notes are on the crystal's structure and ground state.", "Learned potentials relaxed some other structures of this formula and put them higher, and DFT didn't calculate them, so one may still be lower."]}, "run_times": {"this_property": ["Choice of a supercell: 4 s on 16 vCPUs (AMD EPYC).", "r²SCAN single point, 3 runs (1 atom, 10,368 k-points): 27 to 28 s each on 4 vCPUs (AMD EPYC), summing to 82 s.", "r²SCAN single point, 2 runs (48 atoms, spin-polarised): 45 s (3×3×3 k-mesh) and 6.9 min (6×6×6 k-mesh) on 16 vCPUs (AMD EPYC).", "r²SCAN relaxation in a fixed cell, 3 runs (48 atoms, 3×3×3 k-mesh, 4 steps): from 33 s to 2.4 min (spin-polarised) on 16 vCPUs (AMD EPYC), summing to 3.7 min.", "Together these used 3.1 vCPU-hours.", "Its runs, timed or not, include those on the perfect crystal, but not any shared ones behind its elements' energies and its competing phases."]}}